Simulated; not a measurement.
{"formula": "Ag5SbS4", "space_group": "Cmc2_1", "property": "relaxed structure and ground state", "method": {"name": "rVV10", "program": "VASP 6.6.1", "in_general": "The crystal is relaxed with density functional theory in VASP, a plane-wave PAW code, using rVV10, a nonlocal van der Waals functional, with spin. DFT starts from a learned potential's guess (PET-MAD or PET-OMat) where that lies near the starting structure, and from the starting structure too where the guess goes far. A few collinear magnetic orders are tried wherever a moment survives, and the relaxation keeps the starting symmetry unless such an order lowers it. All this is at 0 K, for perfectly ordered crystals, without zero-point energy, spin–orbit coupling or a Hubbard U. VASP gives the energies, forces and stresses, and our own optimiser moves the atoms and the cell, with the stress corrected for the finite cutoff."}, "values": {"volume_Å3_per_atom": 21.86, "density_g_per_cm3": 6.0, "formation_energy_eV_per_atom": -0.12, "band_gap_eV": 0.64, "least_direct_gap_eV": 0.64, "magnetic_order": "none"}, "structure": {"cell": {"a": 7.901, "b": 12.507, "c": 8.85}, "sites": [["Ag", "4a", 0, 0.1434, 0], ["Ag", "8b", 0.1933, 0.0627, 0.3351], ["Ag", "8b", 0.1827, 0.377, 0.1556], ["Sb", "4a", 0, 0.3265, 0.5644], ["S", "4a", 0, 0.0288, 0.6448], ["S", "4a", 0, 0.4843, 0.9643], ["S", "8b", 0.2332, 0.2661, 0.3935]], "relaxed_in": "rVV10", "starting_structure": "a measured one from the Crystallography Open Database", "before_relaxation": {"space_group": "Cmc2_1", "cell": {"a": 7.833, "b": 12.458, "c": 8.527}, "sites": [["Ag", "4a", 0, 0.1451, 0], ["Ag", "8b", 0.1861, 0.0648, 0.3393], ["Ag", "8b", 0.1856, 0.3769, 0.1554], ["Sb", "4a", 0, 0.3309, 0.5687], ["S", "4a", 0, 0.0276, 0.6461], ["S", "4a", 0, 0.4858, 0.964], ["S", "8b", 0.2294, 0.267, 0.4008]]}}, "measured": ["Measured at an unlisted temperature: a = 7.833 Å, b = 12.458 Å and c = 8.527 Å (Leitl et al., Mineralogical Magazine, 2009; COD 9013429). The relaxed volume is 5.1% larger. In the measured cell, the relaxed fractional coordinates put every atom within 0.07 Å of its measured place."], "notes_on_the_results": {"notes": ["Relaxed Ag₅SbS₄: space group Cmc2_1, 20 atoms in the primitive cell, 21.86 Å³ per atom, 6.00 g/cm³", "Neighbours: Ag1 has 3 S (1 at 2.51 and 2 at 2.57 Å) [AgS₃ trigonal plane]. Ag2 has 4 S (3 at 2.54 to 2.74 and 1 at 3.17 Å) and 3 Ag (1 at 2.98, 1 at 3.06 and 1 at 3.09 Å) [AgS₄, with angles of 91 to 135°; 1 more S at 3.79 Å]. Ag3 has 4 S at 2.55 to 3.00 Å and 3 Ag (1 at 2.89, 1 at 2.98 and 1 at 3.09 Å) [AgS₄, with angles of 86 to 155°; 1 more S at 3.54 Å]. Sb has 3 S (2 at 2.50 and 1 at 2.53 Å) [SbS₃ trigonal pyramid]. S1 has 7 Ag (5 at 2.51 to 2.77 and 2 at 3.17 Å). S2 has 1 Sb at 2.53 Å and 4 Ag (2 at 2.60 and 2 at 2.74 Å). S3 has 1 Sb at 2.50 Å and 4 Ag (3 at 2.55 to 2.62 and 1 at 3.00 Å). The shortest Ag–Sb distance is 3.66 Å.", "Formation energy: −0.120 eV per atom, from fcc Ag (space group Fm-3m), rhombohedral Sb (space group R-3m) and orthorhombic S₈ (space group Fddd).", "Magnetism: no moments survive from a start with parallel spins.", "Band gap (rVV10): 0.64 eV, direct, at Γ."]}, "run_times": {"this_calculation": ["VASP, rVV10 single point, 3 runs (20 atoms): from 94 s (16 k-points, spin-polarised, light settings) to 3.2 min (64 k-points) on 32 vCPUs (Intel Xeon), summing to 7.0 min.", "The learned potential PET-OMat, finite-difference Hessian to precondition DFT's relaxation (20 atoms): 13 s on 4 vCPUs (Intel Xeon).", "VASP, rVV10 relaxation (20 atoms, 36 k-points, 5 steps): 7.5 min on 32 vCPUs (Intel Xeon).", "VASP, rVV10 single point with band energies (20 atoms, 48 k-points, bands at 89 k-points): 12 min on 32 vCPUs (AMD EPYC).", "Together these used 14 vCPU-hours."]}}